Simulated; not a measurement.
{"formula": "La4PtO7", "space_group": "C2/m", "property": "infrared spectrum", "method": {"name": "r²SCAN, from the harmonic vibrations at Γ and the Born charges", "program": "dft", "known_error": "In our tests of r²SCAN on 200 measured infrared and Raman lines of 41 crystals, half of the frequencies were within 1.6% and nine in ten within 7%, soft ones worst, but no intensity was compared with a measurement."}, "notes": ["By symmetry, the optical modes are 10Ag + 5Bg, seen in Raman spectra alone; and 6Au + 12Bu, seen in infrared spectra alone.", "Only a few kinds of bond are examined in naming a mode's motion, so it may also stretch others.", "The lines are at their harmonic, transverse frequencies, and a negative one is imaginary. Stability away from Γ wasn't calculated. Intensities are areas, averaged over directions and for a mole of the formula as it's written. A relative one has the largest as 100, and is null where symmetry forbids the line. Brackets give the direction of the field that is absorbed. Only the main shares of the kinetic energy are given.", "The values leave out spin–orbit coupling."], "caution": "Some of these results are doubtful; see the notes after them.", "values": {"infrared_active_lines": 18, "strongest_line_cm-1": null, "as_calculated_for_the_unstable_structure": {"strongest_line_cm-1": 266, "its_intensity_km_per_mol": 1848, "total_intensity_km_per_mol": 11417, "highest_polar_longitudinal_frequency_cm-1": 673, "lines": [{"frequency_cm-1": -204, "symmetry": "Bu (⊥ b)", "relative_intensity": 6, "raman_active": false, "kinetic_energy": "O 93%"}, {"frequency_cm-1": 30, "symmetry": "Bu (⊥ b)", "relative_intensity": 6, "raman_active": false, "kinetic_energy": "Pt 58%, O 21%, La 20%"}, {"frequency_cm-1": 80, "symmetry": "Au (∥ b)", "relative_intensity": 9, "raman_active": false, "kinetic_energy": "Pt 52%, La 37%"}, {"frequency_cm-1": 85, "symmetry": "Ag", "relative_intensity": null, "raman_active": true, "kinetic_energy": "La 95%"}, {"frequency_cm-1": 97, "symmetry": "Bg", "relative_intensity": null, "raman_active": true, "kinetic_energy": "La 96%"}, {"frequency_cm-1": 109, "symmetry": "Bu (⊥ b)", "relative_intensity": 6, "raman_active": false, "kinetic_energy": "Pt 58%, La 35%"}, {"frequency_cm-1": 114, "symmetry": "Au (∥ b)", "relative_intensity": 3, "raman_active": false, "kinetic_energy": "La 88%"}, {"frequency_cm-1": 116, "symmetry": "Bg", "relative_intensity": null, "raman_active": true, "kinetic_energy": "La 98%"}, {"frequency_cm-1": 125, "symmetry": "Ag", "relative_intensity": null, "raman_active": true, "kinetic_energy": "La 95%"}, {"frequency_cm-1": 143, "symmetry": "Bu (⊥ b)", "relative_intensity": 5, "raman_active": false, "kinetic_energy": "La 81%"}, {"frequency_cm-1": 169, "symmetry": "Ag", "relative_intensity": null, "raman_active": true, "kinetic_energy": "La 79%, O 21%"}, {"frequency_cm-1": 175, "symmetry": "Bu (⊥ b)", "relative_intensity": 14, "raman_active": false, "kinetic_energy": "La 53%, O 43%"}, {"frequency_cm-1": 178, "symmetry": "Ag", "relative_intensity": null, "raman_active": true, "kinetic_energy": "La 82%, O 18%"}, {"frequency_cm-1": 195, "symmetry": "Bu (⊥ b)", "relative_intensity": 17, "raman_active": false, "kinetic_energy": "La 57%, O 36%"}, {"frequency_cm-1": 215, "symmetry": "Ag", "relative_intensity": null, "raman_active": true, "kinetic_energy": "O 77%, La 23%"}, {"frequency_cm-1": 225, "symmetry": "Bg", "relative_intensity": null, "raman_active": true, "kinetic_energy": "O 99%"}, {"frequency_cm-1": 246, "symmetry": "Bu (⊥ b)", "relative_intensity": 72, "raman_active": false, "kinetic_energy": "O 87%"}, {"frequency_cm-1": 266, "symmetry": "Bu (⊥ b)", "relative_intensity": 100, "raman_active": false, "kinetic_energy": "O 89%"}, {"frequency_cm-1": 274, "symmetry": "Au (∥ b)", "relative_intensity": 95, "raman_active": false, "kinetic_energy": "O 90%"}, {"frequency_cm-1": 308, "symmetry": "Ag", "relative_intensity": null, "raman_active": true, "kinetic_energy": "O 85%, La 15%"}, {"frequency_cm-1": 323, "symmetry": "Ag", "relative_intensity": null, "raman_active": true, "kinetic_energy": "O 96%"}, {"frequency_cm-1": 331, "symmetry": "Au (∥ b)", "relative_intensity": 52, "raman_active": false, "kinetic_energy": "O 94%"}, {"frequency_cm-1": 331, "symmetry": "Bu (⊥ b)", "relative_intensity": 16, "raman_active": false, "kinetic_energy": "O 98%"}, {"frequency_cm-1": 333, "symmetry": "Bg", "relative_intensity": null, "raman_active": true, "kinetic_energy": "O 96%"}, {"frequency_cm-1": 390, "symmetry": "Au (∥ b)", "relative_intensity": 9, "raman_active": false, "kinetic_energy": "O 99%"}, {"frequency_cm-1": 410, "symmetry": "Bg", "relative_intensity": null, "raman_active": true, "kinetic_energy": "O 99%"}, {"frequency_cm-1": 419, "symmetry": "Bu (⊥ b)", "relative_intensity": 81, "raman_active": false, "kinetic_energy": "O 95%"}, {"frequency_cm-1": 420, "symmetry": "Ag", "relative_intensity": null, "raman_active": true, "kinetic_energy": "O 97%"}, {"frequency_cm-1": 444, "symmetry": "Bu (⊥ b)", "relative_intensity": 9, "raman_active": false, "kinetic_energy": "O 100%"}, {"frequency_cm-1": 508, "symmetry": "Ag", "relative_intensity": null, "raman_active": true, "kinetic_energy": "O 96%"}, {"frequency_cm-1": 524, "symmetry": "Bu (⊥ b)", "relative_intensity": 38, "raman_active": false, "kinetic_energy": "O 92%", "motion": "stretches Pt–O"}, {"frequency_cm-1": 571, "symmetry": "Au (∥ b)", "relative_intensity": 79, "raman_active": false, "kinetic_energy": "O 92%", "motion": "stretches Pt–O"}, {"frequency_cm-1": 589, "symmetry": "Ag", "relative_intensity": null, "raman_active": true, "kinetic_energy": "O 100%", "motion": "stretches Pt–O"}]}}, "structure": {"cell": {"a": 13.441, "b": 4.053, "c": 9.372, "beta": 132.99}, "sites": [["La", "4i", 0.2497, 0, 0.8395], ["La", "4i", 0.4159, 0, 0.6142], ["Pt", "2a", 0, 0, 0], ["O", "2b", 0, 0.5, 0], ["O", "4i", 0.0893, 0, 0.891], ["O", "4i", 0.2022, 0, 0.5525], ["O", "4i", 0.3693, 0, 0.3067]], "relaxed_in": "r²SCAN", "starting_structure": "a calculated one, made by putting other elements into a structure from the Materials Project or the Crystallography Open Database and relaxing it with the learned potential PET-OMat"}, "ground_state": {"method": "r²SCAN", "program": "dft", "energy_above_hull_meV_per_atom": 14, "magnetic_order": "none"}, "notes_on_the_results": {"notes": ["The second strongest line, at 274 cm⁻¹, is 95% as strong as the strongest, so a small error could make them change places. No line or strength counts as a value, since the structure is unstable.", "The Born charges, as means over directions and each element's atoms, are 4.27 for La, 1.48 for Pt and −2.65 for O. A line's dipole needn't follow from the mean Born charges, since their principal values run from −0.97 to 2.98 for Pt and from −4.71 to −1.12 for O.", "An imaginary frequency means that in r²SCAN the crystal would distort along that vibration. Moving the atoms along the vibration at 204i cm⁻¹ would lower the space group to Cm.", "The remaining notes are on the crystal's structure and ground state.", "The crystal lies 14 meV per atom above another structure of this formula, one built by analogy in space group P-1.", "In our tests on compounds of Rh, Ir, Pd, Pt or Au with oxygen or a halogen, so narrow a gap in r²SCAN was typically 45 to 65% narrower than HSE06's, which may itself be too wide."]}, "run_times": {"this_property": ["r²SCAN DFPT Γ-point phonons, permittivity and Born charges with their ground state (12 atoms, 144 k-points, 288-point k-mesh for the density and further k-points of its own for the field's response): 40 min on 4 vCPUs (AMD EPYC 7571)."]}}